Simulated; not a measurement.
{"formula": "NbRh4Pt4", "space_group": "I4/mmm", "property": "orbital make-up of the electronic states", "method": {"name": "r²SCAN, with Löwdin's projections of the states", "program": "our DFT code", "known_error": "In our tests on 61 crystals, our DFT code and VASP agreed within 0.05 eV on a centre and 1 point on a share nine times in ten, but another choice of orbitals often changes a share by 10 to 60% of itself, and typically moves a centre by 0.1 eV, or by 0.3 for an early metal's d and 0.7 for a metal's p."}, "notes": ["Our DFT code projects the states on free atoms' orbitals, made orthogonal by Löwdin's method, and our own script averages over energy, so counts and shares are approximate.", "A shell's centre is the mean energy of the middle 80% of its filled states, over all its element's atoms, and its marks are the means around their 10% and 90% points. Its count includes its share of the bonds, so a formally empty shell has one too.", "Energies are from the Fermi level, and states are counted down to −12 eV, or −17 for Nb 4d. A shell may have gaps between its marks, so its centre is a mean and needn't be a level. Weight in a distant band can pull a mark far out, and the centre too.", "Densities of states are of both spins, and are converged to about 5%, except beside narrow peaks and in dips. Those at the Fermi level are averaged over about 0.1 eV, so beside a steep edge they take in its tail.", "The rest of the states lies in shells that aren't named, such as most elements' outer s, or in no orbital, as between the atoms. Most metals' empty p shells aren't projected on, so their neighbours' counts and shares take in part of that weight.", "These states are calculated without spin–orbit coupling, which would split Pt 5d."], "structure": {"cell": {"a": 8.287, "c": 3.863}, "sites": [["Nb", "2a", 0, 0, 0], ["Rh", "8h", 0.3385, 0.3385, 0], ["Pt", "8i", 0.3279, 0, 0]], "relaxed_in": "r²SCAN", "starting_structure": "a calculated one, made by putting other elements into a structure from the Materials Project or the Crystallography Open Database and relaxing it with the learned potential PET-OMat"}, "values": {"filled_shells": {"Nb 4d": {"electrons_per_atom": 4.0, "centre_eV": -3.52, "lower_mark_eV": -5.9, "upper_mark_eV": -1.0}, "Rh 4d": {"electrons_per_atom": 8.2, "centre_eV": -2.86, "lower_mark_eV": -5.5, "upper_mark_eV": -0.6}, "Pt 5d": {"electrons_per_atom": 8.9, "centre_eV": -3.73, "lower_mark_eV": -6.0, "upper_mark_eV": -1.2}}, "states_at_the_fermi_level_per_eV_per_atom": 0.79, "mean_states_per_eV_per_atom_in_ranges_from_the_fermi_level": {"−1.5 to 0 eV": 1.12, "−0.3 to 0 eV": 0.81, "0 to 0.3 eV": 0.9, "0 to 1.5 eV": 0.61}, "shares_at_the_fermi_level_percent": {"Rh 4d": 57, "Pt 5d": 32, "Nb 4d": 3, "the rest": 8}, "states_at_the_fermi_level_per_eV_per_atom_of_its_element": {"Nb 4d": 0.2, "Rh 4d": 1.02, "Pt 5d": 0.56}}, "ground_state": {"method": "r²SCAN", "program": "our DFT code", "energy_above_hull_meV_per_atom": 0, "magnetic_order": "none"}, "notes_on_the_results": {"notes": ["Within 1.5 eV of the Fermi level the density of states, per eV and atom and averaged over about 0.1 eV, is highest (1.36) at the lower end of that range. Within 1.5 eV of the Fermi level it is lowest (0.30) at +1.35 eV."]}, "run_times": {"this_property": ["Our DFT code, r²SCAN single point with density of states (9 atoms, 10×10×10 k-mesh, 19×19×19 k-mesh for the density of states): 34 s on 16 vCPUs (AMD EPYC)."]}}